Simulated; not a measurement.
{"formula": "Mg3Pd", "space_group": "P6_3/mmc", "property": "orbital make-up of the electronic states", "method": {"name": "r²SCAN, with Löwdin's projections of the states", "program": "our DFT code", "known_error": "In our tests on 61 crystals, our DFT code and VASP agreed within 0.05 eV on a centre and 1 point on a share nine times in ten, but another choice of orbitals often changes a share by 10 to 60% of itself, and typically moves a centre by 0.1 eV, or by 0.3 for an early metal's d and 0.7 for a metal's p."}, "notes": ["Our DFT code projects the states on free atoms' orbitals, made orthogonal by Löwdin's method, and our own script averages over energy, so counts and shares are approximate.", "A shell's centre is the mean energy of the middle 80% of its filled states, over all its element's atoms, and its marks are the means around their 10% and 90% points. Its count includes its share of the bonds, so a formally empty shell has one too.", "Energies are from the Fermi level, and states are counted down to −12 eV. A shell may have gaps between its marks, so its centre is a mean and needn't be a level. Weight in a distant band can pull a mark far out, and the centre too.", "Densities of states are of both spins, and are converged to about 5%, except beside narrow peaks and in dips. Those at the Fermi level are averaged over about 0.1 eV, so beside a steep edge they take in its tail.", "The remaining notes are on the crystal's structure and ground state.", "A real form can lie above another if it is made at high pressure or temperature. DFT can also misrank two forms, as r²SCAN puts rutile above anatase, and hcp Co above bcc."], "caution": "Some of these results are doubtful; see the notes after them.", "values": {"filled_shells": {"Pd 4d": {"electrons_per_atom": 9.7, "centre_eV": -3.28, "lower_mark_eV": -3.9, "upper_mark_eV": -2.6}}, "states_at_the_fermi_level_per_eV_per_atom": 0.46, "mean_states_per_eV_per_atom_in_ranges_from_the_fermi_level": {"−1.5 to 0 eV": 0.36, "−0.3 to 0 eV": 0.43, "0 to 0.3 eV": 0.46, "0 to 1.5 eV": 0.3}, "shares_at_the_fermi_level_percent": {"Pd 4d": 6, "the rest": 94}, "states_at_the_fermi_level_per_eV_per_atom_of_its_element": {"Pd 4d": 0.11}}, "structure": {"cell": {"a": 4.636, "c": 8.33}, "sites": [["Mg", "2b", 0, 0, 0.25], ["Mg", "4f", "1/3", "2/3", 0.5759], ["Pd", "2c", "1/3", "2/3", 0.25]], "relaxed_in": "r²SCAN", "starting_structure": "a calculated one from the Materials Project"}, "ground_state": {"method": "r²SCAN", "program": "our DFT code", "energy_above_hull_meV_per_atom": 26, "magnetic_order": "none"}, "notes_on_the_results": {"notes": ["Within 1.5 eV of the Fermi level the density of states, per eV and atom and averaged over about 0.1 eV, is highest (0.48) at +0.10 eV. Within 1.5 eV of the Fermi level it is lowest (0.17) at the upper end of that range.", "The rest of the states lies in shells that aren't named, such as most elements' outer s, or in no orbital, as between the atoms. At the Fermi level it is so large that the named shells are a poor description. Most metals' empty p shells aren't projected on, so their neighbours' counts and shares take in part of that weight.", "The remaining notes are on the crystal's structure and ground state.", "Another structure of this formula, a measured one (COD 8102899) in space group P6_3cm, lies 23 meV per atom below the crystal."]}, "run_times": {"this_property": ["Our DFT code, r²SCAN single point with density of states (8 atoms, 405 k-points, 2,048-point k-mesh for the density of states): 21 s on 4 vCPUs (AMD EPYC)."]}}